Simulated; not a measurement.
{"formula": "Na4SrBr6", "space_group": "Cmcm", "property": "relaxed structure and formation energy", "method": {"name": "r²SCAN+rVV10", "program": "dft"}, "notes": ["A learned potential took the relaxation's first steps, and DFT finished it. No distortion of lower symmetry was looked for, except any that an order of spins or orbitals brings, so the crystal may be unstable against one.", "The hull is built from a list of measured and predicted phases of these elements, in the same method. Most of those were relaxed by a learned potential and then loosely by DFT, which in a few left the potential's cell as it was.", "A label such as Na1 counts that element's sites, in the structure's order.", "The formation energy is relative to bcc Na, fcc Sr (ferromagnetic in r²SCAN+rVV10, unlike the real metal; the moments lower that metal by about 8 meV per Sr atom) and solid Br₂.", "Our list of phases has no other structure of this formula, so none was compared.", "The gap of a halide in r²SCAN+rVV10 is typically 25 to 35% too narrow, by our tests."], "structure": {"cell": {"a": 4.187, "b": 13.692, "c": 21.001}, "sites": [["Na", "8f", 0, 0.0926, 0.1254], ["Na", "8f", 0, 0.3596, 0.0388], ["Sr", "4c", 0, 0.8404, 0.25], ["Br", "4a", 0, 0, 0], ["Br", "4c", 0, 0.1799, 0.25], ["Br", "8f", 0, 0.2699, 0.5889], ["Br", "8f", 0, 0.4485, 0.1637]], "relaxed_in": "r²SCAN+rVV10", "before_relaxation": {"source": "a calculated one from the Alexandria database", "space_group": "Cmcm", "cell": {"a": 4.253, "b": 14.108, "c": 21.558}, "sites": [["Na", "8f", 0, 0.0966, 0.1249], ["Na", "8f", 0, 0.3606, 0.0395], ["Sr", "4c", 0, 0.8452, 0.25], ["Br", "4a", 0, 0, 0], ["Br", "4c", 0, 0.1888, 0.25], ["Br", "8f", 0, 0.2705, 0.5867], ["Br", "8f", 0, 0.4492, 0.1646]]}}, "values": {"formation_energy_eV_per_atom": -1.96, "energy_above_hull_meV_per_atom": 10, "cohesive_energy_eV_per_atom": 3.36, "band_gap_eV": 4.9, "gap_is_direct": true, "least_direct_gap_eV": 4.9, "density_g_per_cm3": 3.64, "volume_Å3_per_atom": 27.36, "magnetic_order": "none", "dimensions_of_bonding": 3, "is_polar": false, "nearest_neighbours_Å": {"Na–Br": 2.88, "Sr–Br": 3.04}, "neighbours": {"Na1 and Na2": "6 Br at 2.88 to 2.99 Å [NaBr₆ octahedron, angles 86 to 94°]", "Sr": "8 Br (2 at 3.04, 4 at 3.14 and 2 at 3.71 Å)", "Br1": "6 Na (2 at 2.92 and 4 at 2.96 Å)", "Br2": "2 Na at 2.88 Å and 2 Sr at 3.04 Å", "Br3": "5 Na (2 at 2.92, 2 at 2.94 and 1 at 2.95 Å) and 1 Sr at 3.71 Å", "Br4": "3 Na (1 at 2.89 and 2 at 2.99 Å) and 2 Sr at 3.14 Å"}, "lowest_mixture_of_other_formulas": [{"formula": "NaBr", "space_group": "Fm-3m", "share_of_atoms": 0.727, "formation_energy_eV_per_atom": -1.8, "structure_is_from": "the Materials Project"}, {"formula": "SrBr2", "space_group": "P4/n", "share_of_atoms": 0.273, "formation_energy_eV_per_atom": -2.424, "structure_is_from": "the Materials Project"}], "energy_above_that_mixture_meV_per_atom": 10}, "notes_on_the_results": {"notes": ["Through its 6 Br, Na1 shares edges with 7 Na and 3 Sr, and corners with 4 Na (Na–Br–Na 131 to 180°) and 2 Sr. Through its 6 Br, Na2 shares edges with 10 Na and 2 Sr, and corners with 4 Na (Na–Br–Na 174 to 180°) and 1 Sr. Through its 8 Br, Sr shares faces with 2 Sr, edges with 10 Na, and corners with 6 Na.", "The relaxed crystal is itself among the listed phases, one from Alexandria.", "No moments survive from a start with parallel spins.", "The band gap is direct, at Γ."], "on_the_method": {"known_error": "On compounds with a large volume per atom in our tests, it missed measured formation enthalpies by 0.06 eV per atom and volumes by 1.7% on average. Its competing phases and elements may have used any of our builds. Put on one zero, their energies agreed within 0.13 meV per atom in nine of ten, but about one magnetic run in fifty ended in another state."}}, "run_times": {"relaxation_and_ground_state": ["The learned potential PET-MAD, first guess at the structure, which DFT may not use (22 atoms): 10 s on 4 vCPUs (AMD EPYC).", "r²SCAN+rVV10 single point, 2 runs (22 atoms): 8 s (24 k-points, spin-polarised) and 12 s (96 k-points) on 16 vCPUs.", "r²SCAN+rVV10 relaxation (22 atoms, 24 k-points, 5 steps): 9 s on 16 vCPUs (AMD EPYC).", "r²SCAN+rVV10 single point with band energies (22 atoms, 24 k-points, bands at 43 k-points): 16 s on 16 vCPUs (Intel Xeon).", "r²SCAN+rVV10 single point with band energies (22 atoms, 24 k-points, bands at 4 k-points): 19 s on 4 vCPUs (Intel Xeon).", "Together these used 14 vCPU-minutes."]}}